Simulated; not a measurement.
{"formula": "KCON5", "space_group": "P2_1/c", "property": "refractive index and optical absorption", "method": {"name": "r²SCAN by independent particles, moved to HSE06's gap, without excitons, local fields, phonons or spin–orbit coupling", "program": "dft", "known_error": "In our tests on 54 crystals with direct gaps over 1.2 eV, it missed the refractive index measured below the gap by 3% on average, while Abbe numbers were about a quarter too high, and absorption near the edge was often only half the measured."}, "notes": ["Local fields, which are strong in a molecule or a molecular ion, would lower the index most along its bonds, and can halve the birefringence, though they hardly changed a carbonate's.", "The onsets share the error of HSE06's gap. In our tests on 150 semiconductors to which it gave 1 to 4 eV, HSE06 missed the measured gap by 0.3 eV on average, and was up to about 1 eV too narrow in ionic ones.", "Coordinates of k are in the reciprocal axes of the conventional cell.", "The remaining notes are on the crystal's structure and ground state.", "The gap in r²SCAN is typically 20 to 30% too narrow, by our tests."], "structure": {"cell": {"a": 4.175, "b": 12.656, "c": 7.983, "beta": 94.68}, "sites": [["K", "4e", 0.1027, 0.2334, 0.4685], ["C", "4e", 0.2993, 0.5053, 0.66], ["O", "4e", 0.4424, 0.6789, 0.7565], ["N", "4e", 0.0639, 0.5376, 0.5445], ["N", "4e", 0.3077, 0.0262, 0.6455], ["N", "4e", 0.3504, 0.5753, 0.1792], ["N", "4e", 0.4118, 0.0908, 0.2024], ["N", "4e", 0.4718, 0.578, 0.7554]], "relaxed_in": "r²SCAN", "starting_structure": "a calculated one from the Materials Cloud three-dimensional crystals database, as copied in the data set Massive Atomic Diversity"}, "values": {"refractive_index_at_long_wavelengths": 2.0, "electronic_permittivity": 4.0, "refractive_index_at_589_nm": 2.52, "refractive_index_at_589_nm_by_polarisation": {"at 42° from c": 1.53, "along b": 2.25, "at 47° from a": 3.41}, "birefringence_at_long_wavelengths": 0.937, "birefringence_at_589_nm": 1.876, "abbe_number": null, "onset_of_direct_absorption_at_1_per_μm_eV": 2.41, "onset_above_band_gap_eV": 0.0, "onset_of_direct_absorption_at_10_per_μm_eV": 2.42, "direct_absorption_at_589_nm_per_μm": 0, "efficiency_of_an_ideal_solar_cell_0.5_μm_thick_by_direct_absorption_percent": 13.4}, "ground_state": {"method": "r²SCAN", "program": "dft", "energy_above_hull_meV_per_atom": 569, "magnetic_order": "none"}, "notes_on_the_results": {"notes": ["Every transition is moved up by 0.69 eV, which makes the least direct gap 2.41 eV, as in HSE06. That is also its band gap.", "The transition across r²SCAN's least direct gap, at the zone-boundary point k = (0.5, 0, 0), is weak: its Kane energy 2|p|²/m is 0.17 eV, as a mean over polarisations. The first transition at that point whose mean Kane energy is 1 eV or more lies 0.06 eV higher. But absorption is strong just above that gap, so the transition across the least direct gap doesn't describe the edge.", "Some polarisation reaches 1 per μm at 2.41 eV, and at 3.09 eV all of them do, a spread of 0.67 eV. The first polarisation lies along b and the last along b, 0° apart.", "Up to 9 eV, the mean ε₂, smoothed by 0.1 eV, has 6 peaks, of which the lowest in energy and the most prominent are 11 at 2.6 eV, 1.9 at 4.0 eV, 2.3 at 5.2 eV and 2.1 at 7.2 eV.", "The mean index rises by 0.3235 from 656 to 486 nm, for an Abbe number of 4.7, which doesn't count, since the crystal absorbs at or near those wavelengths.", "Sunlight (AM1.5G) offers 7.4 mA/cm² above the band gap of 2.41 eV, of which a film 500 nm thick on a mirror, with no reflection at its front, absorbs 6.9. With only the radiative loss of a perfect absorber with that gap, a film's efficiency would be 13.4%."]}, "run_times": {"this_property": ["HSE06 single point with band energies (32 atoms, 24 k-points, bands at 4 k-points): 66 s on 16 vCPUs (Intel Xeon).", "r²SCAN single point with independent-particle optics (32 atoms, 48 k-points, 24-point k-mesh for the optics, 180 bands, k·p interpolation between the k-points): 38 s on 16 vCPUs (Intel Xeon).", "r²SCAN single point with independent-particle optics (32 atoms, 48 k-points, 1 k-point for the optics, 45 empty bands): 21 s on 16 vCPUs (Intel Xeon).", "Together these used 33 vCPU-minutes."]}}